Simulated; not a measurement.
{"formula": "Cr2B", "space_group": "I4/mcm", "property": "vacancy", "of": {"defect": "Cr vacancy", "charge": 0}, "method": {"name": "r²SCAN supercell, relaxed in a fixed cell", "program": "dft", "known_error": "In 25 pure metals the vacancy's energy was 0.3 eV from the measured one on average and up to 1.1 eV off; no alloy or metallic compound was checked, and of magnetic compounds only two oxides, whose O vacancies were 0.3 and 0.9 eV too high."}, "notes": ["It is in a supercell of 96 atoms that repeats every 10.2 Å.", "The remaining notes are on the crystal's structure and ground state.", "A real form can lie above another if it is made at high pressure or temperature. DFT can also misrank two forms, as r²SCAN puts rutile above anatase, and hcp Co above bcc.", "r²SCAN puts the magnetic metals Cr, Fe and Co too low in energy beside many of their compounds, so one that has been made can seem unstable, most of all where that element is among its competing phases."], "caution": "Some of these results are doubtful; see the notes after them.", "values": {"formation_energy_with_its_atom_put_in_its_element_eV": 2.96, "the_same_with_no_atom_moved_eV": 3.12, "element_as": "antiferromagnetic bcc Cr (space group Im-3m)", "change_of_net_moment_muB": 0.0}, "structure": {"cell": {"a": 5.108, "c": 4.245}, "sites": [["Cr", "8h", 0.166, 0.666, 0], ["B", "4a", 0, 0, 0.25]], "relaxed_in": "r²SCAN", "starting_structure": "a measured one from the Crystallography Open Database"}, "ground_state": {"method": "r²SCAN", "program": "dft", "energy_above_hull_meV_per_atom": 66, "magnetic_order": "none"}, "notes_on_the_results": {"notes": ["The energy with no atom moved is rough, since it adds the gain by relaxing as found on the relaxation's coarser k-points.", "Relaxing moves the nearest atoms: 4 B by 0.06 Å inwards; 3 Cr by 0.07 Å inwards.", "The final run's finer k-points lowered the vacancy's energy by 0.10 eV, which is included. A learned potential (PET-OMat) gave DFT its first guess, and found no other low minimum by pushing the atoms around this vacancy.", "The crystal lies above a mixture that has elemental Cr, so Cr's chemical potential in it may be above the element's, which would raise the energy by as much.", "The remaining notes are on the crystal's structure and ground state.", "Another structure of this formula, one from the Materials Project in space group Fddd, lies 7 meV per atom below the crystal."]}, "run_times": {"this_property": ["The learned potential PET-OMat, relaxations of a supercell with a vacancy (95 atoms, 1 defect position): 43 s on 16 vCPUs (AMD EPYC).", "r²SCAN relaxation in a fixed cell, 2 runs (16 k-points): 38 s (96 atoms, 4 steps) and 1.8 min (95 atoms, 5 steps) on 16 vCPUs (Intel Xeon).", "r²SCAN single point, 3 runs (95 atoms): from 3.6 min (16 k-points, spin-polarised) to 3.7 min (200 k-points) on 16 vCPUs (Intel Xeon), summing to 11 min.", "r²SCAN single point (6 atoms, 3,200 k-points): 24 s on 16 vCPUs (AMD EPYC).", "r²SCAN single point, 2 runs: 4 s (6 atoms, 256 k-points) and 2.9 min (95 atoms, 16 k-points) on 4 vCPUs.", "Together these used 4.1 vCPU-hours.", "Its runs, timed or not, include those on the perfect crystal, but not any shared ones behind its element's energy."]}}